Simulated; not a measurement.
{"formula": "KZnAsCl6", "space_group": "P312", "property": "effective masses", "method": {"name": "r²SCAN+rVV10 without spin–orbit coupling or phonons, as the bare bands' conductivity masses, averaged over each edge's carriers at 300 K", "program": "The DFT code and BoltzTraP2 26.3.1", "known_error": "We have no test on bands as narrow as its holes', whose masses depend strongly on the functional, and whose real carriers often hop as small polarons, while in our tests the electrons' masses of 12 semiconductors were 8% off HSE06's."}, "notes": ["A carrier's mass is the harmonic mean over directions.", "The distance to the next band is the least at one k-point, among the states within 0.1 eV of the edge.", "Coordinates of k are in the reciprocal axes of the conventional cell.", "The remaining notes are on the crystal's structure and ground state.", "The gap of a halide in r²SCAN+rVV10 is typically 25 to 35% too narrow, by our tests."], "structure": {"cell": {"a": 6.411, "c": 6.765}, "sites": [["K", "1a", 0, 0, 0], ["Zn", "1d", "1/3", "2/3", 0.5], ["As", "1f", "2/3", "1/3", 0.5], ["Cl", "6l", 0.0057, 0.372, 0.2901]], "relaxed_in": "r²SCAN+rVV10", "starting_structure": "a calculated one from the Alexandria database"}, "values": {"electron_mass_mₑ": 1.5, "electron_masses_by_direction_mₑ": {"in the ab plane": 1.6, "along c": 1.4}, "electron_density_of_states_mass_mₑ": 2.4, "effective_density_of_conduction_states_at_300_K_per_cm3": 9e+19, "conduction_bottom_at": "near k = (0.67, −0.33, 0.22)", "distance_to_the_next_conduction_band_eV": 0.28, "hole_mass_mₑ": 15, "hole_masses_by_direction_mₑ": {"in the ab plane": 16, "along c": 12}, "hole_density_of_states_mass_mₑ": 22, "effective_density_of_valence_states_at_300_K_per_cm3": 2.6e+21, "valence_top_at": "near k = (0.29, −0.14, 0.44)", "distance_to_the_next_valence_band_eV": 0.7}, "ground_state": {"method": "r²SCAN+rVV10", "program": "dft", "energy_above_hull_meV_per_atom": 65, "magnetic_order": "none"}, "run_times": {"this_property": ["r²SCAN+rVV10 single point with band energies, 2 runs (9 atoms, 4×4×4 k-mesh): 20 s (bands at 2 k-points) and 25 s (bands at 40 k-points) on 4 vCPUs (Intel Xeon).", "r²SCAN+rVV10 single point with band energies, 4 runs (9 atoms, 4×4×4 k-mesh): from 11 s (bands at 97 k-points) to 25 s (bands at 320 k-points) on 16 vCPUs (Intel Xeon), summing to 70 s.", "BoltzTraP2, band interpolation and Boltzmann transport (9 atoms, 4 bands, 339 irreducible k-points): 4 s on 4 vCPUs (AMD EPYC).", "Together these used 22 vCPU-minutes."]}}